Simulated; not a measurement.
{"formula": "BaBiO2(NO3)", "space_group": "Cm", "property": "refractive index and optical absorption", "method": {"name": "r²SCAN by independent particles, moved to HSE06's gap, without excitons, local fields, phonons or spin–orbit coupling", "program": "dft", "known_error": "In our tests on 54 crystals with direct gaps over 1.2 eV, it missed the refractive index measured below the gap by 3% on average, while Abbe numbers were about a quarter too high, and absorption near the edge was often only half the measured."}, "notes": ["If p, d or f levels of Bi form a band edge, spin–orbit coupling mixes them, which can brighten a weak or forbidden transition, though not one that parity forbids, and can shrink the spread between polarisations.", "The onsets share the error of HSE06's gap. In our tests on 150 semiconductors to which it gave 1 to 4 eV, HSE06 missed the measured gap by 0.3 eV on average, and was up to about 1 eV too narrow in ionic ones.", "Coordinates of k are in the reciprocal axes of the conventional cell."], "caution": "The crystal's structure or ground state is in some doubt; see the notes after the results.", "values": {"refractive_index_at_long_wavelengths": 1.87, "electronic_permittivity": 3.49, "refractive_index_at_589_nm": 1.92, "refractive_index_at_589_nm_by_polarisation": {"nearly perpendicular to the ab plane": 1.9, "along b": 1.91, "at 8° from a": 1.94}, "birefringence_at_long_wavelengths": 0.028, "birefringence_at_589_nm": 0.036, "abbe_number": 24, "onset_of_direct_absorption_at_1_per_μm_eV": 3.52, "onset_above_band_gap_eV": 0.16, "onset_of_direct_absorption_at_10_per_μm_eV": 5.21, "direct_absorption_at_589_nm_per_μm": 0, "efficiency_of_an_ideal_solar_cell_0.5_μm_thick_by_direct_absorption_percent": 1.0}, "structure": {"cell": {"a": 5.741, "b": 15.435, "c": 6.007, "beta": 89.42}, "sites": [["Ba", "4b", 0, 0.1521, 0], ["Bi", "4b", 0.0066, 0.3138, 0.4985], ["N", "2a", 0.0237, 0, 0.5332], ["N", "2a", 0.5406, 0, 0.0296], ["O", "2a", -0.0719, 0, 0.7236], ["O", "2a", 0.7212, 0, 0.1454], ["O", "4b", 0.071, 0.0705, 0.4418], ["O", "4b", 0.2577, 0.2503, 0.7216], ["O", "4b", 0.2558, 0.2486, 0.2758], ["O", "4b", 0.4527, 0.0707, -0.0281]], "relaxed_in": "r²SCAN", "starting_structure": "a calculated one from the Materials Project"}, "ground_state": {"method": "r²SCAN", "program": "dft", "energy_above_hull_meV_per_atom": 0, "magnetic_order": "none"}, "notes_on_the_results": {"notes": ["Every transition is moved up by 0.92 eV, which makes the least direct gap 3.52 eV, as in HSE06. The band gap in HSE06 is 3.36 eV, and without phonons nothing is absorbed between the two.", "The transition across r²SCAN's least direct gap, at the zone-boundary point k = (0, 0, 0.5), is weak: its Kane energy 2|p|²/m is 0.12 eV, as a mean over polarisations. The first transition at that point whose mean Kane energy is 1 eV or more lies 1.44 eV higher.", "Some polarisation reaches 1 per μm at 3.52 eV, and at 3.67 eV all of them do, a spread of 0.14 eV. The first polarisation lies along b and the last at 32° from c, 90° apart.", "Up to 11 eV, the mean ε₂, smoothed, has peaks of 0.62 at 3.9 eV, 8.2 at 6.6 eV and 3.5 at 9.5 eV.", "The remaining notes are on the crystal's structure and ground state.", "The crystal's relaxation moved far from the starting structure.", "Without spin–orbit coupling, a wide gap in r²SCAN of an oxide of Bi is typically within about 10% of the measured edge of absorption."]}, "run_times": {"this_property": ["HSE06 single point with band energies (16 atoms, 36 k-points, bands at 4 k-points): 43 s on 16 vCPUs (AMD EPYC).", "r²SCAN single point with independent-particle optics, 2 runs (16 atoms, 75 k-points): 53 s (1 k-point for the optics, 38 empty bands) and 7.6 min (65 empty bands) on 4 vCPUs (AMD EPYC).", "Together these used 45 vCPU-minutes."]}}